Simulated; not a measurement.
{"formula": "Cs2MgBr4", "space_group": "I4/mmm", "property": "effective masses", "method": {"name": "r²SCAN+rVV10 without spin–orbit coupling or phonons, as the bare bands' conductivity masses, averaged over each edge's carriers at 300 K", "program": "The DFT code and BoltzTraP2 26.3.1", "known_error": "In our tests against HSE06 with spin–orbit coupling, r²SCAN's mean masses were 8% off for the electrons of 12 semiconductors and 13% off for the holes of nine, which were mostly too light."}, "notes": ["A carrier's mass is the harmonic mean over directions.", "The distance to the next band is the least at one k-point, among the states within 0.1 eV of the edge.", "Coordinates of k are in the reciprocal axes of the conventional cell.", "The remaining notes are on the crystal's structure and ground state.", "The gap of a halide in r²SCAN+rVV10 is typically 25 to 35% too narrow, by our tests."], "structure": {"cell": {"a": 5.348, "c": 17.565}, "sites": [["Cs", "4e", 0, 0, 0.3566], ["Mg", "2a", 0, 0, 0], ["Br", "4c", 0, 0.5, 0], ["Br", "4e", 0, 0, 0.1523]], "relaxed_in": "r²SCAN+rVV10", "starting_structure": "a calculated one, made by putting other elements into a structure from the Materials Project or the Crystallography Open Database and relaxing it with the learned potential PET-OMat"}, "values": {"electron_mass_mₑ": 0.38, "electron_masses_by_direction_mₑ": {"in the ab plane": 0.35, "along c": 0.47}, "electron_density_of_states_mass_mₑ": 0.38, "effective_density_of_conduction_states_at_300_K_per_cm3": 5.8e+18, "conduction_bottom_at": "Γ", "distance_to_the_next_conduction_band_eV": 0.95, "hole_mass_mₑ": 2.4, "hole_masses_by_direction_mₑ": {"in the ab plane": 1.7, "along c": 13}, "hole_density_of_states_mass_mₑ": 4.2, "effective_density_of_valence_states_at_300_K_per_cm3": 2.2e+20, "valence_top_at": "zone-boundary point k = (0.5, 0.5, 0)", "distance_to_the_next_valence_band_eV": 0.0}, "ground_state": {"method": "r²SCAN+rVV10", "program": "dft", "energy_above_hull_meV_per_atom": 14, "magnetic_order": "none"}, "run_times": {"this_property": ["r²SCAN+rVV10 single point with band energies, 3 runs (7 atoms, 36 k-points): from 6 s (bands at 1 k-point) to 8 s (bands at 30 k-points) on 4 vCPUs (Intel Xeon), summing to 21 s.", "r²SCAN+rVV10 single point with band energies, 4 runs (7 atoms, 36 k-points): from 8 s (bands at 176 k-points) to 10 s (bands at 320 k-points) on 16 vCPUs (Intel Xeon), summing to 37 s.", "BoltzTraP2, band interpolation and Boltzmann transport (7 atoms, 5 bands, 431 irreducible k-points): 11 s on 4 vCPUs (Intel Xeon).", "Together these used 12 vCPU-minutes."]}}